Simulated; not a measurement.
{"formula": "BaSi4O9", "space_group": "P-6c2", "property": "point defect", "of": {"defect": "Cl on O's site", "site": ["O", "12l", 0.1102, 0.4395, 0.107]}, "method": {"name": "DD-RSH-CAM supercell at one k-point, with the atoms relaxed from where r²SCAN left them after a search in PBEsol, and corrected for its size, with r²SCAN's changes of energy in a larger supercell of 224 atoms", "program": "VASP 6.6.1, with our DFT code for the band gap and the permittivities, and pydefect 0.10.1 for the correction", "known_error": "Seventeen donors' levels were 0.19 eV from measured ones on average, but the six deeper than 0.1 eV were 0.4 off and the worst 1.7; those tests had no larger supercell and no relaxation in the hybrid."}, "notes": ["In our tests on nine oxides of Zn, Cd or main-group metals, DD-RSH-CAM's gap was always wider than the measured one, by 0.7 eV on average. So this gap may be too wide, and levels may lie nearer one edge or both than is given.", "The remaining notes are on the crystal's structure and ground state.", "The gap in r²SCAN is typically 20 to 30% too narrow, by our tests."], "values": {"host_band_gap_eV": 8.5, "stable_charges": [1, -1], "transition_levels": [{"charges": "+1/-1", "above_valence_band_eV": 6.4, "below_conduction_band_eV": 2.1}]}, "structure": {"cell": {"a": 6.511, "c": 9.376}, "sites": [["Ba", "2a", 0, 0, 0], ["Si", "2c", "1/3", "2/3", 0], ["Si", "6k", 0.4544, 0.0328, 0.25], ["O", "6k", 0.4024, 0.2567, 0.25], ["O", "12l", 0.1102, 0.4395, 0.107]], "relaxed_in": "r²SCAN", "starting_structure": "a calculated one from the Materials Project"}, "ground_state": {"method": "r²SCAN", "program": "our DFT code", "energy_above_hull_meV_per_atom": 9, "magnetic_order": "none"}, "notes_on_the_results": {"notes": ["Charges from +1 to −1 were calculated, in a supercell of 84 atoms whose images lie 11.3 Å apart. There, at one mean-value k-point, away from Γ, VASP relaxed 20 defect structures with PBEsol, and then, with r²SCAN, the best at each charge that the defect held. A relaxation stops, often at its first step in the second functional, once it is predicted to gain under 4 meV more in the first or 8 meV in the second, and that gain is counted. One that runs out of steps may have up to 50 meV left. The size correction (after Kumagai and Oba) uses a static permittivity of 7.6 to 8.3 by axis. Each of two sites of O had its own search through the charges. The numbers here are for the site O2, on which the defect costs least in r²SCAN, to within 0.05 eV, at a charge of −1.", "VASP then relaxed the perfect cell and three of the defect's structures in DD-RSH-CAM, on the same lattice. The perfect cell's atoms moved by up to 0.03 Å, which gained 0.31 eV, and the defect's structures were given the same moves beforehand. The valence-band top is the perfect cell's highest level, moved by r²SCAN's step from its k-point to the true top. The gap of 8.50 eV is DD-RSH-CAM's by our DFT code on r²SCAN's structure, less the 0.10 eV by which relaxing narrowed it at the cell's k-point. DD-RSH-CAM's share of exact exchange falls from 100% at short range to 36% at long range, which is the inverse of the crystal's electronic permittivity, and is half way between at 0.3 Å.", "With r²SCAN, VASP also relaxed the states that are stable or nearly so in a larger supercell, of 224 atoms whose images lie 14.7 Å apart, and corrected them likewise. That changed their energies by −0.15 eV at +1, −0.02 eV at 0 and −0.03 eV at −1. DD-RSH-CAM wasn't run in that cell, and its energies at those charges are given the same changes.", "As the Fermi level rises through the gap, the defect's charge goes from +1 to −1. (+1/−1) lies 6.40 eV above the valence-band top and 2.10 eV below the conduction-band bottom. It takes more than one electron at once (negative U), and there the charge 0 lies 0.59 eV higher.", "Counting from the valence-band top, the study from r²SCAN's energies, in HSE06's gap of 6.2 eV, has (+1/−1) at 4.43 eV. That puts (+1/−1) 1.75 eV below HSE06's conduction-band bottom.", "At a charge of +1, it has 2 Si at 2.04 to 2.51 Å and 1 Ba at 2.95 Å, where O had 2 Si at 1.59 to 1.77 Å and 1 Ba at 2.79 Å, and lies 0.6 Å off the site. At a charge of −1, it has 6 Si at 2.82 to 3.03 Å, 11 O at 2.86 to 2.99 Å and 3 Ba at 3.44 to 3.61 Å, where O had 2 Si at 1.59 to 1.77 Å, 3 O at 2.50 to 2.70 Å and 1 Ba at 2.79 Å (of which 1 Si is now 3.84 Å away), and lies 2.7 Å off the site.", "The defect's own relaxation in DD-RSH-CAM gained 0.15 eV at +1, 0.09 eV at 0 and 0.15 eV at −1.", "The levels on the other site are only for information, and are from r²SCAN's energies in the first supercell, counted from HSE06's valence-band top. On O1 it costs 0.05 eV more in mid-gap, and has (+1/−1) at 4.63 eV.", "At a charge of −1 it has moved so far that it is really an interstitial beside a vacancy. Only the nearest neighbours are listed, so longer bonds may be left out. An element's sites are numbered in the order in which the structure lists them."]}, "run_times": {"this_property": ["Our DFT code, r²SCAN DFPT permittivity and Born charges with their ground state (28 atoms, 48 k-points, further k-points of its own for the field's response): 20 s on 16 vCPUs (AMD EPYC).", "Our DFT code, RPA@r²SCAN dielectric matrix at one q-point with its ground state (28 atoms, 4 k-points, 1,436 empty bands, 150 eV screening cutoff): 46 s on 16 vCPUs (AMD EPYC).", "Our DFT code, DD-RSH-CAM single point (28 atoms, 18 k-points): 43 s on 16 vCPUs (AMD EPYC).", "Our DFT code, DD-RSH-CAM's screened stand-in single point with band energies (28 atoms, 18 k-points, bands at 2 k-points): 76 s on 16 vCPUs (AMD EPYC).", "Our DFT code, r²SCAN single point (28 atoms, 48 k-points): 16 s on 4 vCPUs (Intel Xeon 6975P-C).", "Our DFT code, HSE06 single point with band energies (28 atoms, 18 k-points, bands at 2 k-points): 70 s on 16 vCPUs (AMD EPYC).", "Our DFT code, r²SCAN single point with band energies (28 atoms, 75 k-points, bands at 4 k-points): 17 s on 4 vCPUs (AMD EPYC).", "Our DFT code, r²SCAN DFPT Γ-point phonons, permittivity and Born charges with their ground state (28 atoms, 48 k-points, further k-points of its own for the field's response): 5 s on one H100 GPU.", "pydefect, finite-size charge corrections, 26 runs: 2 to 4 s each on 4 vCPUs, summing to 56 s.", "Its runs, timed or not, include those on the perfect crystal, and the semilocal search for the defect's structures."]}}